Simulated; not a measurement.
{"formula": "Eu2SnS4", "space_group": "Pbam", "property": "magnetic ground state among collinear orders", "method": {"name": "r²SCAN+rVV10", "program": "dft", "known_error": "On compounds whose moments are Eu's in our tests, it told rightly whether a magnet has a net moment or is an antiferromagnet in 40 of 65, gave a net moment to 25 of the 51 antiferromagnets, and gave moments to all 6 that have no magnetic order. Its competing phases and elements may have used any of our builds. Put on one zero, their energies agreed within 0.13 meV per atom in nine of ten, but about one magnetic run in fifty ended in another state."}, "notes": ["The moments are spins alone, and a site's is that within a sphere whose radius is about 0.4 of its atom's shortest bond.", "A label such as S2 counts that element's sites, in the structure's order.", "The values with spin–orbit coupling rest on a further run, with no atom moved and the spins started along c. All the others leave it out.", "r²SCAN can make the volume of a compound of divalent Eu 5% too small."], "caution": "Some of these results are doubtful; see the notes after them.", "values": {"magnetic_order": "antiferromagnetic", "kind_of_order_is_decided_in_this_method": true, "net_moment_μB_per_formula_unit": 0.0, "site_moments_μB": {"Eu": [6.67, -6.67], "S2": [0.06, -0.06]}, "with_spin_orbit": {"sizes_of_spin_moments_μB": {"Eu": 6.63}}, "without_it_on_the_same_k_points": {"sizes_of_spin_moments_μB": {"Eu": 6.67}}, "list_of_orders": [{"order": "the ground state's order (spins opposed in none of the Eu–Eu pairs at 3.92 Å, none at 4.06 Å, all at 4.36 Å, none at 5.64 Å and all at 6.18 Å)", "energy_meV_per_magnetic_atom": -8.6}, {"order": "spins opposed in none of the Eu–Eu pairs at 3.92 Å, half at 4.06 Å, all at 4.36 Å, half at 5.64 Å and all at 6.18 Å", "energy_meV_per_magnetic_atom": -3.1}, {"order": "spins opposed in 1/4 of the Eu–Eu pairs at 3.92 Å, 1/4 at 4.06 Å, 3/4 at 4.36 Å, 1/4 at 5.64 Å and 3/4 at 6.18 Å", "energy_meV_per_magnetic_atom": -2.6}, {"order": "spins opposed in none of the Eu–Eu pairs at 3.92 Å, half at 4.06 Å, none at 4.36 Å, half at 5.64 Å and none at 6.18 Å", "energy_meV_per_magnetic_atom": -1.3}, {"order": "parallel spins", "energy_meV_per_magnetic_atom": 0}, {"order": "spins opposed in none of the Eu–Eu pairs at 3.92 Å, all at 4.06 Å, all at 4.36 Å, all at 5.64 Å and all at 6.18 Å", "energy_meV_per_magnetic_atom": 3.9}]}, "structure": {"cell": {"a": 7.179, "b": 11.465, "c": 4.062}, "sites": [["Eu", "4g", 0.0902, 0.3182, 0], ["Sn", "2b", 0, 0, 0.5], ["S", "4g", 0.233, 0.0536, 0], ["S", "4h", 0.1288, 0.794, 0.5]], "relaxed_in": "r²SCAN+rVV10", "starting_structure": "a measured one from the Crystallography Open Database"}, "ground_state": {"method": "r²SCAN+rVV10", "program": "dft", "energy_above_hull_meV_per_atom": 16}, "notes_on_the_results": {"notes": ["By their coarse meshes of k-points, the list's energies can be several meV off.", "Its volume ends 10% smaller than in the measured structure from which it began, which is beyond the usual error.", "The crystal's relaxation began in space group Pnma with 28 atoms in the primitive cell, and ended within 0.03 Å of the higher symmetry of space group Pbam.", "Learned potentials relaxed some other structures of this formula and put them higher, and DFT didn't calculate them, so one may still be lower.", "Spins are parallel out to 4.06 Å, and opposed in all of the Eu–Eu pairs at 4.37 Å and in none at 5.64 Å. The spins form alternating (100) layers, 1.3 to 2.3 Å apart. The pairs that S bridges at over 140° are Eu–S–Eu at 5.64 Å (158°), all parallel; and Eu–S–Eu at 6.17 Å (173°), all opposed.", "This is the lowest state found from 45 collinear starts. The list's distances and energies, per Eu, are from rougher runs with fewer k-points, on the structure relaxed from parallel spins. With the two compared states relaxed and with the full k-points, this state lies 8.2 meV per Eu below parallel spins. The list leaves out further states, from −0.6 up.", "r²SCAN puts europium's filled 4f states too high, which often closes a gap. In that functional the crystal's electrons nearly fill whole bands, so the real one may well be a semiconductor.", "Spin–orbit coupling takes the ground state's density of states at the Fermi level from 0.65 to 1.17 per eV per atom. So large a change may come from a sharp peak, and is then unreliable.", "r²SCAN+rVV10 can choose the wrong magnetic order in a metal."]}}